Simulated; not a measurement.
{"formula": "Sn3N4", "space_group": "Fd-3m", "property": "the gap in a hybrid made for molecules, with unscreened exchange at long range", "method": {"name": "a long-range corrected hybrid, starting from the crystal as relaxed in r²SCAN", "program": "dft", "settings": {"hybrid": "CAM-B3LYP"}, "run_in": "CAM-B3LYP", "as_run": ["The DFT code calculated the crystal as relaxed in r²SCAN, with no atom moved, in CAM-B3LYP, which has 19% exact exchange at short range and 65% at long range, with parameters fitted to molecules."], "in_general": "CAM-B3LYP (Yanai et al., 2004) and LC-ωPBE (Vydrov and Scuseria, 2006) lack a crystal's screening. Spin–orbit coupling and zero-point motion are left out. Allowing for those, in our tests CAM-B3LYP's gaps were 1 to 3 eV too wide in semiconductors and main-group oxides, and LC-ωPBE's 4 to 5, reaching 5 and 7 with partly filled d shells. CAM-B3LYP was within about 1 eV in alkali halides and alkaline-earth fluorides. The DFT code gives the levels and the moments. Our own scripts find the band edges, taking levels between the k-mesh's points from a like hybrid of shorter range."}, "notes": ["The DFT code calculated the crystal as relaxed in r²SCAN, with no atom moved, in CAM-B3LYP, which has 19% exact exchange at short range and 65% at long range, with parameters fitted to molecules."], "structure": {"origin_choice": 2, "cell": {"a": 9.037}, "sites": [["Sn", "8a", 0.125, 0.125, 0.125], ["Sn", "16d", 0.5, 0.5, 0.5], ["N", "32e", 0.259, 0.259, 0.259]], "relaxed_in": "r²SCAN", "starting_structure": "a calculated one from the Materials Project"}, "values": {"band_gap_by_CAM-B3LYP_in_eV": 4.44}, "notes_on_the_results": {"notes": ["Band gap (CAM-B3LYP): 4.44 eV, indirect, from a point near k = (0.62, 0.62, 0) to Γ. The least direct gap is 4.47 eV, at Γ. r²SCAN's own gap is 0.92 eV, and direct. Here k is in the reciprocal axes of the conventional cell."]}, "run_times": {"this_calculation": ["CAM-B3LYP single point (14 atoms, 5×5×5 k-mesh): 32 s on 16 vCPUs (Intel Xeon).", "The DFT code, double-range-separated hybrid single point with band energies (14 atoms, 5×5×5 k-mesh, bands at 4 k-points): 66 s on 16 vCPUs (AMD EPYC).", "Together these used 26 vCPU-minutes."]}}